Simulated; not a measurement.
{"formula": "CaNi2GeP", "space_group": "I4mm", "property": "orbital make-up of the electronic states", "method": {"name": "r²SCAN, with Löwdin's projections of the states", "program": "our DFT code", "known_error": "In our tests on 61 crystals, our DFT code and VASP agreed within 0.05 eV on a centre and 1 point on a share nine times in ten, but another choice of orbitals often changes a share by 10 to 60% of itself, and typically moves a centre by 0.1 eV, or by 0.3 for an early metal's d and 0.7 for a metal's p."}, "notes": ["Our DFT code projects the states on free atoms' orbitals, made orthogonal by Löwdin's method, and our own script averages over energy, so counts and shares are approximate.", "A shell's centre is the mean energy of the middle 80% of its filled states, over all its element's atoms, and its marks are the means around their 10% and 90% points. Its count includes its share of the bonds, so a formally empty shell has one too.", "Energies are from the Fermi level, and states are counted down to −12 eV, or −17 for Ge 4s, Ge 4p and P 3p. A shell may have gaps between its marks, so its centre is a mean and needn't be a level. Weight in a distant band can pull a mark far out, and the centre too.", "Densities of states are of both spins, and are converged to about 5%, except beside narrow peaks and in dips. Those at the Fermi level are averaged over about 0.1 eV, so beside a steep edge they take in its tail.", "The rest of the states lies in shells that aren't named, such as most elements' outer s, or in no orbital, as between the atoms. Most metals' empty p shells aren't projected on, so their neighbours' counts and shares take in part of that weight.", "The empty d shell of Ca is projected on for the shares, and not for the counts.", "The d shell of Ca is wide enough to take in part of the neighbours' states, so its weight at the Fermi level can be too high."], "structure": {"cell": {"a": 3.965, "c": 9.684}, "sites": [["Ca", "2a", 0, 0, 0], ["Ni", "4b", 0, 0.5, 0.2408], ["Ge", "2a", 0, 0, 0.3714], ["P", "2a", 0, 0, 0.6308]], "relaxed_in": "r²SCAN", "starting_structure": "a calculated one, made by putting other elements into a structure from the Materials Project or the Crystallography Open Database and relaxing it with the learned potential PET-OMat"}, "values": {"filled_shells": {"Ni 3d": {"electrons_per_atom": 8.9, "centre_eV": -2.21, "lower_mark_eV": -3.9, "upper_mark_eV": -0.8}, "Ge 4s": {"electrons_per_atom": 1.6, "centre_eV": -9.18, "lower_mark_eV": -11.4, "upper_mark_eV": -4.0}, "Ge 4p": {"electrons_per_atom": 3.3, "centre_eV": -3.58, "lower_mark_eV": -6.6, "upper_mark_eV": -0.8}, "P 3p": {"electrons_per_atom": 4.0, "centre_eV": -4.5, "lower_mark_eV": -6.6, "upper_mark_eV": -1.3}}, "states_at_the_fermi_level_per_eV_per_atom": 0.58, "mean_states_per_eV_per_atom_in_ranges_from_the_fermi_level": {"−1.5 to 0 eV": 0.7, "−0.3 to 0 eV": 0.66, "0 to 0.3 eV": 0.47, "0 to 1.5 eV": 0.32}, "shares_at_the_fermi_level_percent": {"Ni 3d": 53, "Ge 4p": 13, "P 3p": 13, "Ca 3d": 12, "Ge 4s": 1, "the rest": 7}, "states_at_the_fermi_level_per_eV_per_atom_of_its_element": {"Ca 3d": 0.35, "Ni 3d": 0.77, "Ge 4s": 0.039, "Ge 4p": 0.38, "P 3p": 0.38}}, "ground_state": {"method": "r²SCAN", "program": "our DFT code", "energy_above_hull_meV_per_atom": 0, "magnetic_order": "none"}, "notes_on_the_results": {"notes": ["Within 1.5 eV of the Fermi level the density of states, per eV and atom and averaged over about 0.1 eV, is highest (0.97) at −0.50 eV. It stays above half of that from −0.83 to +0.13 eV. Within 1.5 eV of the Fermi level it is lowest (0.19) at the upper end of that range."]}, "run_times": {"this_property": ["Our DFT code, r²SCAN single point with density of states, 2 runs (5 atoms, 10×10×10 k-mesh, 18×18×18 k-mesh for the density of states): 59 to 60 s each on 4 vCPUs (AMD EPYC).", "Of these, the runs added for the analysis of the shells (methods run: r²SCAN) used 3.9 vCPU-minutes.", "Of these, the runs added for the analysis of the Fermi level (methods run: r²SCAN) used 4.0 vCPU-minutes.", "A calculation may also rest on runs that weren't added for it."]}}